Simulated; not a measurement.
{"material": "amorphous Hf₀.₇Ge₀.₃O₂ on 4H-SiC", "family": "amorphous insulators on GaN and silicon carbide", "design": {"channel": "4H-SiC", "host": "Hf", "guest": "Ge", "share": 0.3, "nitrogen": 0}, "what": "one cell of amorphous Hf₀.₇Ge₀.₃O₂", "formula": "Hf24Ge10O68", "method": "Quenched from the melt with the learned potential PET-MAD, which also gave the vibrations, and relaxed with its cell in r²SCAN (our DFT code). The gap with vibrations is from one snapshot, so its difference from the gap at rest is noisy. A gap is at Γ. It passes over one filled level for every 20 anions, and up to as many empty ones that are spread over fewer than ten atoms. The optical permittivity is from r²SCAN in VASP.", "check_against_measurements": {"summary": "Barriers for holes were compared with 18 photoemission values from three groups, mostly of simple oxides on GaN. A change of insulator within one group's values was 0.63 eV off, against 1.03 eV for predicting no change, but among the metal oxides alone it was hardly better than predicting no change. Barriers for electrons failed the same check (1.6 eV off, no better than no change), and oxynitrides, the interface's own dipole and the other properties are unchecked.", "properties": {"barrier for holes": {"bar": "missed, with an error in a change of 0.63 eV, where 0.5 was allowed and predicting no change gives 1.03", "least_change_taken_as_resolved": "0.65 eV"}}, "failed": {"barrier for electrons": "an error in a change of 1.63 eV, against a bar of 0.50 and 1.60 for predicting no change"}}, "known_limit": "Against 12 measured cases on GaN and SiC, ten of this method's conduction edges were within about 0.8 eV, as often high as low. MgO's was about 3 eV too low, and that of an oxide of Al and Ti 1.5 eV too high. So a change in the barrier for electrons between insulators was no better than predicting none.", "caveats": ["By our own rule, a cell is partly crystallised if its cations' strongest Bragg peak is over half a perfect crystal's. Glassy ones have 0.15 to 0.4 of it, and some lie between.", "The hybrid's gaps of these glasses can miss those of real films by about 2 eV either way. Silica's is 9.9 eV against a measured 8.9 (Afanas'ev and Stesmans, 2000), and MgO's barriers on GaN are 2.3 eV for holes and 0.1 for electrons, against a measured 1.2 and 2.8 (Supardan and colleagues, 2019)."], "quench_ps": 13.8, "partly_crystallised": false, "density_g_cm3": 7.512, "optical_permittivity_zz": 3.812, "gap_ev": {"r2scan": 4.322, "hse06": 5.45, "dielectric_dependent_pbe0": 6.328, "dielectric_dependent_pbe0_with_vibrations": 6.138}, "cations": {"Ge": {"anions_around": 4.5, "median_bond_angstrom": 1.795}, "Hf": {"anions_around": 6.375, "median_bond_angstrom": 2.087}}, "largest_force_left_ev_angstrom": 0.048, "structure_from_learned_potential": {"lattice_angstrom": [[11.079, 0.0, 0.0], [0.0, 11.079, 0.0], [0.0, 0.0, 11.079]], "sites_fractional": [["Ge", 0.724, 0.643, 0.0614], ["O", 0.0396, 0.1001, 0.9134], ["Hf", 0.9035, 0.228, 0.822], ["O", 0.6713, 0.9933, 0.232], ["Hf", 0.0746, 0.209, 0.0574], ["O", 0.2576, 0.9401, 0.0071], ["O", 0.6744, 0.3139, 0.2057], ["Hf", 0.1492, 0.9674, 0.8379], ["O", 0.3104, 0.0531, 0.2375], ["O", 0.0722, 0.0673, 0.1763], ["O", 0.6202, 0.105, 0.0532], ["Hf", 0.3103, 0.6494, 0.8064], ["O", 0.7699, 0.8021, 0.4068], ["O", 0.8074, 0.5687, 0.4245], ["O", 0.332, 0.7856, 0.4733], ["Hf", 0.6069, 0.1549, 0.8569], ["Hf", 0.5229, 0.4148, 0.2069], ["Hf", 0.3517, 0.1955, 0.365], ["Ge", 0.5447, 0.5526, 0.6192], ["Ge", 0.3675, 0.6984, 0.3435], ["O", 0.7865, 0.0988, 0.7892], ["O", 0.2373, 0.324, 0.4196], ["O", 0.4771, 0.9084, 0.0862], ["O", 0.4321, 0.1609, 0.9329], ["O", 0.9753, 0.3388, 0.9698], ["O", 0.4578, 0.226, 0.2138], ["O", 0.9624, 0.4955, 0.2308], ["O", 0.0565, 0.4732, 0.448], ["O", 0.1969, 0.7915, 0.7895], ["Ge", 0.9482, 0.8263, 0.0151], ["O", 0.2525, 0.5815, 0.3805], ["Hf", 0.5725, 0.7856, 0.7924], ["Hf", 0.0112, 0.9376, 0.5022], ["Ge", 0.9109, 0.4595, 0.3781], ["O", 0.0921, 0.2866, 0.2272], ["O", 0.674, 0.5474, 0.181], ["O", 0.8395, 0.9339, 0.0341], ["Ge", 0.3551, 0.809, 0.0367], ["Ge", 0.7385, 0.9551, 0.3652], ["O", 0.1037, 0.8722, 0.3648], ["Hf", 0.6471, 0.6732, 0.3278], ["O", 0.2335, 0.2873, 0.9945], ["O", 0.614, 0.1529, 0.6596], ["Hf", 0.9762, 0.5132, 0.0348], ["O", 0.4528, 0.6695, 0.7002], ["O", 0.8181, 0.369, 0.7521], ["O", 0.6215, 0.6543, 0.5231], ["O", 0.6555, 0.7441, 0.9567], ["Hf", 0.8065, 0.7034, 0.5642], ["Hf", 0.4518, 0.9174, 0.4925], ["O", 0.4884, 0.2627, 0.4605], ["O", 0.2446, 0.3193, 0.6585], ["O", 0.2484, 0.1127, 0.7748], ["O", 0.5154, 0.8024, 0.3498], ["O", 0.8544, 0.9827, 0.5746], ["Hf", 0.9679, 0.1702, 0.3108], ["O", 0.8804, 0.1846, 0.139], ["O", 0.0738, 0.8172, 0.1027], ["O", 0.6146, 0.9656, 0.8593], ["Hf", 0.1571, 0.4503, 0.2811], ["Hf", 0.3204, 0.2766, 0.8245], ["O", 0.4073, 0.4889, 0.5694], ["O", 0.3137, 0.466, 0.8498], ["O", 0.8722, 0.6036, 0.7108], ["O", 0.0772, 0.1137, 0.4518], ["O", 0.7313, 0.8077, 0.693], ["O", 0.9909, 0.8424, 0.8607], ["O", 0.6314, 0.9955, 0.4754], ["Hf", 0.3072, 0.4686, 0.0348], ["O", 0.6329, 0.4174, 0.5921], ["Ge", 0.7728, 0.5085, 0.7968], ["Ge", 0.5473, 0.2861, 0.6032], ["O", 0.6343, 0.58, 0.7633], ["Hf", 0.4284, 0.0881, 0.0992], ["O", 0.4869, 0.4431, 0.0416], ["Hf", 0.0394, 0.6945, 0.7467], ["O", 0.3286, 0.4188, 0.2123], ["O", 0.7837, 0.5193, 0.9574], ["O", 0.179, 0.5913, 0.6743], ["Hf", 0.1595, 0.16, 0.61], ["O", 0.0447, 0.589, 0.8913], ["O", 0.9787, 0.7651, 0.5804], ["Hf", 0.1701, 0.9206, 0.2134], ["O", 0.489, 0.2959, 0.7572], ["O", 0.5179, 0.9032, 0.6554], ["O", 0.1076, 0.9818, 0.6544], ["O", 0.3411, 0.0654, 0.4921], ["O", 0.8859, 0.0119, 0.3541], ["O", 0.4154, 0.797, 0.8838], ["O", 0.1429, 0.509, 0.1053], ["Ge", 0.7328, 0.2209, 0.0996], ["O", 0.0165, 0.2212, 0.6874], ["O", 0.8782, 0.3062, 0.386], ["Hf", 0.6661, 0.9153, 0.065], ["O", 0.3096, 0.7776, 0.2041], ["O", 0.7303, 0.2626, 0.9449], ["O", 0.6941, 0.7658, 0.174], ["Hf", 0.2344, 0.4731, 0.5447], ["O", 0.3112, 0.6526, 0.9999], ["O", 0.8851, 0.6824, 0.0602], ["Hf", 0.7047, 0.9904, 0.6582], ["O", 0.4843, 0.581, 0.3075]]}, "structure_after_r2scan": {"lattice_angstrom": [[11.485, 0.108, -0.131], [0.108, 10.738, 0.294], [-0.131, 0.294, 10.942]], "sites_fractional": [["Ge", 0.7301, 0.6368, 0.0697], ["O", 0.0366, 0.0947, 0.9215], ["Hf", 0.8965, 0.2206, 0.8348], ["O", 0.7038, 0.0179, 0.2093], ["Hf", 0.0948, 0.2006, 0.0606], ["O", 0.2602, 0.9453, 0.0036], ["O", 0.6664, 0.2904, 0.217], ["Hf", 0.1419, 0.9669, 0.8405], ["O", 0.2826, 0.0666, 0.2159], ["O", 0.0563, 0.0615, 0.1807], ["O", 0.5961, 0.1053, 0.0441], ["Hf", 0.3153, 0.6513, 0.8121], ["O", 0.7707, 0.8056, 0.3903], ["O", 0.8138, 0.5809, 0.4367], ["O", 0.3537, 0.7763, 0.4716], ["Hf", 0.6067, 0.1596, 0.8474], ["Hf", 0.5262, 0.3923, 0.2362], ["Hf", 0.3332, 0.2016, 0.3437], ["Ge", 0.5465, 0.5584, 0.6173], ["Ge", 0.3787, 0.694, 0.3395], ["O", 0.7861, 0.0999, 0.77], ["O", 0.2249, 0.3205, 0.4363], ["O", 0.4746, 0.9095, 0.0866], ["O", 0.4348, 0.1496, 0.9047], ["O", 0.987, 0.3308, 0.9761], ["O", 0.4551, 0.2079, 0.208], ["O", 0.9724, 0.5054, 0.2394], ["O", 0.0648, 0.4918, 0.457], ["O", 0.1936, 0.7892, 0.804], ["Ge", 0.9393, 0.8313, 0.0059], ["O", 0.259, 0.5834, 0.3699], ["Hf", 0.5692, 0.7799, 0.7919], ["Hf", 0.0125, 0.9369, 0.5013], ["Ge", 0.9212, 0.4788, 0.3921], ["O", 0.0991, 0.2832, 0.2276], ["O", 0.6826, 0.5398, 0.1958], ["O", 0.8259, 0.9359, 0.0139], ["Ge", 0.3581, 0.8099, 0.0376], ["Ge", 0.7478, 0.9655, 0.3562], ["O", 0.1042, 0.8675, 0.3701], ["Hf", 0.6525, 0.671, 0.3311], ["O", 0.2585, 0.2595, 0.0062], ["O", 0.6074, 0.1581, 0.6441], ["Hf", 0.98, 0.5057, 0.0427], ["O", 0.4524, 0.6688, 0.7042], ["O", 0.8083, 0.368, 0.7621], ["O", 0.6251, 0.6709, 0.5281], ["O", 0.6499, 0.736, 0.9597], ["Hf", 0.8117, 0.7319, 0.5712], ["Hf", 0.4694, 0.9133, 0.4782], ["O", 0.4785, 0.2864, 0.4296], ["O", 0.2282, 0.3351, 0.6658], ["O", 0.2329, 0.1186, 0.7724], ["O", 0.5225, 0.8066, 0.3335], ["O", 0.8454, 0.929, 0.5719], ["Hf", 0.9654, 0.1853, 0.309], ["O", 0.8714, 0.1962, 0.1535], ["O", 0.0675, 0.8282, 0.0905], ["O", 0.6154, 0.9685, 0.8556], ["Hf", 0.1559, 0.4515, 0.2902], ["Hf", 0.3222, 0.2766, 0.8173], ["O", 0.4094, 0.4953, 0.5694], ["O", 0.3166, 0.4617, 0.8633], ["O", 0.8718, 0.6116, 0.7204], ["O", 0.0774, 0.1154, 0.452], ["O", 0.7252, 0.8052, 0.7108], ["O", 0.9864, 0.8423, 0.8516], ["O", 0.6403, 0.0023, 0.4607], ["Hf", 0.3138, 0.4571, 0.05], ["O", 0.6269, 0.4226, 0.5738], ["Ge", 0.7746, 0.5141, 0.8039], ["Ge", 0.5354, 0.2948, 0.5803], ["O", 0.6329, 0.5736, 0.7669], ["Hf", 0.4083, 0.092, 0.0808], ["O", 0.4845, 0.4389, 0.068], ["Hf", 0.0448, 0.691, 0.7493], ["O", 0.3236, 0.3916, 0.2321], ["O", 0.7878, 0.5126, 0.9678], ["O", 0.1899, 0.5989, 0.6804], ["Hf", 0.1361, 0.1817, 0.6124], ["O", 0.0432, 0.579, 0.8951], ["O", 0.9898, 0.7526, 0.5761], ["Hf", 0.1632, 0.9158, 0.2126], ["O", 0.477, 0.3016, 0.7339], ["O", 0.5281, 0.908, 0.6481], ["O", 0.0948, 0.9877, 0.6575], ["O", 0.3639, 0.0605, 0.463], ["O", 0.8877, 0.0256, 0.3702], ["O", 0.4162, 0.7996, 0.884], ["O", 0.1481, 0.4998, 0.1061], ["Ge", 0.7225, 0.1875, 0.1173], ["O", 0.0002, 0.2332, 0.6912], ["O", 0.8941, 0.3205, 0.4007], ["Hf", 0.6577, 0.9152, 0.051], ["O", 0.3104, 0.7803, 0.2037], ["O", 0.7376, 0.2341, 0.9532], ["O", 0.698, 0.7678, 0.1718], ["Hf", 0.2393, 0.4883, 0.5472], ["O", 0.3176, 0.6483, 0.009], ["O", 0.8854, 0.6819, 0.0596], ["Hf", 0.7027, 0.9911, 0.6526], ["O", 0.4911, 0.575, 0.3141]]}, "run_times": ["r²SCAN and HSE06 on the channel's crystal in our DFT code (8 atoms): 8 s on 16 vCPUs (Intel Xeon).", "melt, quench and vibrations of the glass with PET-MAD, 6 runs (102 atoms): 838 to 933 s each on 4 vCPUs (Intel Xeon).", "r²SCAN relaxation of the glass in our DFT code, 6 runs (102 atoms): 213 to 309 s each on 16 vCPUs (AMD EPYC).", "levels of the glass in our DFT code, once with HSE06 and twice with dielectric-dependent PBE0, 6 runs (102 atoms): 456 to 827 s each on 16 vCPUs (AMD EPYC, Intel Xeon).", "melt and quench of the insulator on the channel with PET-MAD, 10 runs (279 atoms): 1,202 to 2,588 s each on 16 vCPUs (AMD EPYC, Intel Xeon).", "r²SCAN relaxation of the stack in our DFT code, 10 runs (375 atoms): 225 to 1,147 s each on 16 vCPUs (Intel Xeon)."]}